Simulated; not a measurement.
{"formula": "Y5Ir2O12", "space_group": "C2/m", "property": "infrared spectrum", "method": {"name": "PBEsol+U (U = 2.5 eV on Ir), from the harmonic vibrations at Γ and the Born charges", "program": "dft", "known_error": "In our tests of r²SCAN on 200 measured infrared and Raman lines of 41 crystals, half of the frequencies were within 1.6% and nine in ten within 7%, soft ones worst, but no intensity was compared with a measurement; none of those tests was on a magnet or was in PBEsol+U."}, "notes": ["By symmetry, the optical modes are 15Ag + 12Bg, seen in Raman spectra alone; and 11Au + 16Bu, seen in infrared spectra alone.", "Only a few kinds of bond are examined in naming a mode's motion, so it may also stretch others.", "The magnetic order has less symmetry than the atoms, and the modes are averaged over its domains, so any splitting that it causes is left out.", "The lines are at their harmonic, transverse frequencies, and a negative one is imaginary. Stability away from Γ wasn't calculated. Intensities are areas, averaged over directions and for a mole of the formula as it's written. A relative one has the largest as 100, and is null where symmetry forbids the line. Brackets give the direction of the field that is absorbed. Only the main shares of the kinetic energy are given.", "The values leave out spin–orbit coupling.", "The remaining notes are on the crystal's structure and ground state.", "The magnetic orders were compared without spin–orbit coupling, which is strong on Ir, and can change which is lowest.", "r²SCAN can choose the wrong magnetic order, or give one to a crystal that really has none."], "caution": "Some of these results are doubtful; see the notes after them.", "structure": {"cell": {"a": 12.3, "b": 5.955, "c": 7.185, "beta": 107.09}, "sites": [["Y", "2a", 0, 0, 0], ["Y", "4i", 0.3008, 0, 0.1388], ["Y", "4i", 0.3073, 0, 0.6694], ["Ir", "4h", 0, 0.2477, 0.5], ["O", "4i", 0.0001, 0, 0.32], ["O", "4i", 0.4999, 0, 0.6863], ["O", "8j", 0.152, 0.2492, 0.0735], ["O", "8j", 0.1656, 0.2655, 0.5844]], "relaxed_in": "r²SCAN", "starting_structure": "a calculated one from the Alexandria database"}, "values": {"infrared_active_lines": 27, "strongest_line_cm-1": null, "as_calculated_for_the_unstable_structure": {"strongest_line_cm-1": null, "its_intensity_km_per_mol": null, "total_intensity_km_per_mol": 108107, "highest_polar_longitudinal_frequency_cm-1": 683, "lines": [{"frequency_cm-1": -296, "symmetry": "Au (∥ b)", "relative_intensity": 100, "raman_active": false, "kinetic_energy": "O 87%", "motion": "stretches Ir–O"}, {"frequency_cm-1": 98, "symmetry": "Bu (⊥ b)", "relative_intensity": 0, "raman_active": false, "kinetic_energy": "Y 63%, Ir 30%"}, {"frequency_cm-1": 108, "symmetry": "Au (∥ b)", "relative_intensity": 2, "raman_active": false, "kinetic_energy": "Y 47%, Ir 40%"}, {"frequency_cm-1": 127, "symmetry": "Bg", "relative_intensity": null, "raman_active": true, "kinetic_energy": "Y 48%, Ir 46%"}, {"frequency_cm-1": 127, "symmetry": "Bu (⊥ b)", "relative_intensity": 0, "raman_active": false, "kinetic_energy": "Y 67%, Ir 24%"}, {"frequency_cm-1": 139, "symmetry": "Ag", "relative_intensity": null, "raman_active": true, "kinetic_energy": "Y 96%"}, {"frequency_cm-1": 154, "symmetry": "Bg", "relative_intensity": null, "raman_active": true, "kinetic_energy": "Ir 76%"}, {"frequency_cm-1": 160, "symmetry": "Au (∥ b)", "relative_intensity": 0, "raman_active": false, "kinetic_energy": "Y 86%"}, {"frequency_cm-1": 168, "symmetry": "Ag", "relative_intensity": null, "raman_active": true, "kinetic_energy": "Y 96%"}, {"frequency_cm-1": 170, "symmetry": "Bu (⊥ b)", "relative_intensity": 0, "raman_active": false, "kinetic_energy": "Y 84%"}, {"frequency_cm-1": 174, "symmetry": "Bg", "relative_intensity": null, "raman_active": true, "kinetic_energy": "Ir 50%, Y 39%"}, {"frequency_cm-1": 180, "symmetry": "Au (∥ b)", "relative_intensity": 2, "raman_active": false, "kinetic_energy": "Y 88%"}, {"frequency_cm-1": 185, "symmetry": "Ag", "relative_intensity": null, "raman_active": true, "kinetic_energy": "Y 96%"}, {"frequency_cm-1": 191, "symmetry": "Bu (⊥ b)", "relative_intensity": 0, "raman_active": false, "kinetic_energy": "Y 68%, O 23%"}, {"frequency_cm-1": 206, "symmetry": "Bu (⊥ b)", "relative_intensity": 0, "raman_active": false, "kinetic_energy": "Y 74%, O 15%"}, {"frequency_cm-1": 228, "symmetry": "Ag", "relative_intensity": null, "raman_active": true, "kinetic_energy": "O 52%, Y 47%"}, {"frequency_cm-1": 244, "symmetry": "Bg", "relative_intensity": null, "raman_active": true, "kinetic_energy": "Y 82%, O 15%"}, {"frequency_cm-1": 248, "symmetry": "Bu (⊥ b)", "relative_intensity": 1, "raman_active": false, "kinetic_energy": "Y 76%, O 24%"}, {"frequency_cm-1": 260, "symmetry": "Ag", "relative_intensity": null, "raman_active": true, "kinetic_energy": "O 54%, Y 42%"}, {"frequency_cm-1": 277, "symmetry": "Bg", "relative_intensity": null, "raman_active": true, "kinetic_energy": "O 95%"}, {"frequency_cm-1": 278, "symmetry": "Bu (⊥ b)", "relative_intensity": 0, "raman_active": false, "kinetic_energy": "O 56%, Y 30%"}, {"frequency_cm-1": 278, "symmetry": "Au (∥ b)", "relative_intensity": 0, "raman_active": false, "kinetic_energy": "O 98%"}, {"frequency_cm-1": 286, "symmetry": "Au (∥ b)", "relative_intensity": 0, "raman_active": false, "kinetic_energy": "O 99%"}, {"frequency_cm-1": 293, "symmetry": "Bg", "relative_intensity": null, "raman_active": true, "kinetic_energy": "O 85%"}, {"frequency_cm-1": 299, "symmetry": "Ag", "relative_intensity": null, "raman_active": true, "kinetic_energy": "Ir 80%"}, {"frequency_cm-1": 318, "symmetry": "Au (∥ b)", "relative_intensity": 4, "raman_active": false, "kinetic_energy": "O 88%"}, {"frequency_cm-1": 320, "symmetry": "Bg", "relative_intensity": null, "raman_active": true, "kinetic_energy": "O 94%"}, {"frequency_cm-1": 323, "symmetry": "Bu (⊥ b)", "relative_intensity": 3, "raman_active": false, "kinetic_energy": "O 77%, Y 21%"}, {"frequency_cm-1": 331, "symmetry": "Au (∥ b)", "relative_intensity": 6, "raman_active": false, "kinetic_energy": "O 90%"}, {"frequency_cm-1": 338, "symmetry": "Bu (⊥ b)", "relative_intensity": 2, "raman_active": false, "kinetic_energy": "O 74%, Y 25%"}, {"frequency_cm-1": 349, "symmetry": "Ag", "relative_intensity": null, "raman_active": true, "kinetic_energy": "O 97%"}, {"frequency_cm-1": 352, "symmetry": "Bg", "relative_intensity": null, "raman_active": true, "kinetic_energy": "O 99%"}, {"frequency_cm-1": 376, "symmetry": "Ag", "relative_intensity": null, "raman_active": true, "kinetic_energy": "O 93%"}, {"frequency_cm-1": 377, "symmetry": "Au (∥ b)", "relative_intensity": 15, "raman_active": false, "kinetic_energy": "O 98%"}, {"frequency_cm-1": 393, "symmetry": "Bu (⊥ b)", "relative_intensity": 1, "raman_active": false, "kinetic_energy": "O 95%"}, {"frequency_cm-1": 396, "symmetry": "Bg", "relative_intensity": null, "raman_active": true, "kinetic_energy": "O 100%"}, {"frequency_cm-1": 425, "symmetry": "Ag", "relative_intensity": null, "raman_active": true, "kinetic_energy": "O 93%"}, {"frequency_cm-1": 428, "symmetry": "Bu (⊥ b)", "relative_intensity": 0, "raman_active": false, "kinetic_energy": "O 99%"}, {"frequency_cm-1": 441, "symmetry": "Ag", "relative_intensity": null, "raman_active": true, "kinetic_energy": "O 98%"}, {"frequency_cm-1": 441, "symmetry": "Bg", "relative_intensity": null, "raman_active": true, "kinetic_energy": "O 98%", "motion": "stretches Ir–O"}, {"frequency_cm-1": 448, "symmetry": "Bu (⊥ b)", "relative_intensity": 0, "raman_active": false, "kinetic_energy": "O 96%"}, {"frequency_cm-1": 481, "symmetry": "Ag", "relative_intensity": null, "raman_active": true, "kinetic_energy": "O 99%"}, {"frequency_cm-1": 511, "symmetry": "Ag", "relative_intensity": null, "raman_active": true, "kinetic_energy": "O 99%"}, {"frequency_cm-1": 518, "symmetry": "Bu (⊥ b)", "relative_intensity": 0, "raman_active": false, "kinetic_energy": "O 99%", "motion": "stretches Ir–O"}, {"frequency_cm-1": 529, "symmetry": "Bg", "relative_intensity": null, "raman_active": true, "kinetic_energy": "O 94%", "motion": "stretches Ir–O"}, {"frequency_cm-1": 531, "symmetry": "Bu (⊥ b)", "relative_intensity": 0, "raman_active": false, "kinetic_energy": "O 99%"}, {"frequency_cm-1": 539, "symmetry": "Ag", "relative_intensity": null, "raman_active": true, "kinetic_energy": "O 97%", "motion": "stretches Ir–O"}, {"frequency_cm-1": 564, "symmetry": "Bu (⊥ b)", "relative_intensity": 2, "raman_active": false, "kinetic_energy": "O 90%", "motion": "stretches Ir–O"}, {"frequency_cm-1": 564, "symmetry": "Au (∥ b)", "relative_intensity": 2, "raman_active": false, "kinetic_energy": "O 91%", "motion": "stretches Ir–O"}, {"frequency_cm-1": 611, "symmetry": "Au (∥ b)", "relative_intensity": 2, "raman_active": false, "kinetic_energy": "O 96%", "motion": "stretches Ir–O"}, {"frequency_cm-1": 614, "symmetry": "Bu (⊥ b)", "relative_intensity": 2, "raman_active": false, "kinetic_energy": "O 92%", "motion": "stretches Ir–O"}, {"frequency_cm-1": 615, "symmetry": "Bg", "relative_intensity": null, "raman_active": true, "kinetic_energy": "O 92%", "motion": "stretches Ir–O"}, {"frequency_cm-1": 642, "symmetry": "Ag", "relative_intensity": null, "raman_active": true, "kinetic_energy": "O 98%", "motion": "stretches Ir–O"}, {"frequency_cm-1": 709, "symmetry": "Ag", "relative_intensity": null, "raman_active": true, "kinetic_energy": "O 100%", "motion": "stretches Ir–O"}]}}, "ground_state": {"method": "r²SCAN", "program": "dft", "energy_above_hull_meV_per_atom": 9, "magnetic_order": "antiferromagnetic"}, "notes_on_the_results": {"notes": ["In PBEsol+U (U = 2.5 eV on Ir), a Born charge on O is over +5 e in one direction, as in very few of our runs. So the electrons may be near an instability, and these values far off.", "In r²SCAN the gap is under 0.3 eV, so the crystal was relaxed again in PBEsol+U, with a U of 2.5 eV on Ir. These results are for that crystal, and the structure that is given is the one from which it began. The new cell is 1.6% smaller, and its gap on the k-mesh is 0.30 eV.", "The mode at 296i cm⁻¹ would give the strongest line if its frequency were real. No line or strength counts as a value, since the structure is unstable.", "The Born charges, as means over directions and each element's atoms, are 3.25 for Y, 6.05 for Ir and −2.36 for O. A line's dipole needn't follow from the mean Born charges, since their principal values run from −2.06 to 5.19 for Y, from 2.54 to 10.93 for Ir and from −16.30 to 7.13 for O.", "An imaginary frequency means that in PBEsol+U the crystal would distort along that vibration. Moving the atoms along the vibration at 296i cm⁻¹ would lower the space group to C2.", "The remaining notes are on the crystal's structure and ground state.", "The ground state's band edges weren't searched for again with spin–orbit coupling, so its gap with that may be too wide.", "Without a U, the gap in r²SCAN of a compound with moments on an open d shell can be several times too narrow."]}, "run_times": {"this_property": ["PBEsol+U single point, 7 runs (38 atoms, spin-polarised): from 15 s to 57 s (both of those: 24 k-points) on 16 vCPUs (AMD EPYC), summing to 4.2 min.", "PBEsol+U search for the lowest filling of the orbitals (38 atoms, 8 k-points, spin-polarised, light settings): 2.6 min on 4 vCPUs (AMD EPYC).", "PBEsol+U relaxation (38 atoms, 48 k-points, spin-polarised, 6 steps): 55 s on 16 vCPUs (AMD EPYC).", "PBEsol+U single point with band energies, 2 runs (38 atoms, 80 k-points, spin-polarised): 56 s (bands at 70 k-points) and 1.7 min (bands at 155 k-points) on 16 vCPUs (AMD EPYC).", "PBEsol+U DFPT Γ-point phonons, permittivity and Born charges with their ground state (38 atoms, 80 k-points, 360-point k-mesh for the field's response in a reduced basis, spin-polarised): 6.3 h on 32 vCPUs (Intel Xeon).", "PBEsol+U DFPT permittivity and Born charges with their ground state (38 atoms, 336 k-points, spin-polarised): 3.3 h on 32 vCPUs (Intel Xeon).", "Together these used 309 vCPU-hours."]}}